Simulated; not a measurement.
{"reaction": "SnCl3(OtBu) → SnCl2(OtBu) + Cl", "what": "Loss of Cl from (tert-butoxo)trichlorotin as a radical, in the gas", "ligands": {"OtBu": "tert-butoxo"}, "about": "Each species is calculated as one uncharged molecule in vacuum, in its lowest form found, whatever its form in a real solid, liquid or vapour. Molecules are chosen to fill series, and some have never been made.", "series": ["Loss of Cl from MCl3(OtBu) as a radical, in the gas", "Loss of X from Sn(OtBu)X3 as a radical, in the gas", "Loss of Cl from SnCl3Z as a radical, in the gas"], "method": {"program": "The DFT code, in Gaussian basis sets, with all electrons and scalar relativity (X2C).", "structures": "Shapes, conformers and spins were searched with the learned potential OrbMol-v2. The lowest few of each spin were then relaxed in PBE0-D3(BJ), which also gave the harmonic vibrations. That used x2c-TZVPPall on C and H, and the energies' basis on other atoms.", "energies": "Single points on those structures, each with a search for lower electronic states, in x2c-TZVPPall (quadruple zeta from K on) with added diffuse functions, and with no counterpoise correction. Open shells are unrestricted, and so is a singlet where that lowers it. Each species has the spin that is lowest in ωB97M-V, which is the main method. ωB97M(2) is a double hybrid.", "CCSD(T)": "On restricted Hartree–Fock orbitals, in x2c-TZVPPall, plus MP2's change on going to x2c-QZVPPall with added diffuse functions. Hf to Hg instead have cc-pwCVTZ-PP and cc-pwCVQZ-PP, with core potentials. The valence is correlated, with any shells just under it, and the rest is frozen. It isn't extrapolated to a complete basis.", "thermal_terms": "An ideal gas at 1 bar, of rigid rotors with PBE0-D3(BJ)'s unscaled harmonic vibrations. The entropy of modes under about 100 cm⁻¹ is damped by Grimme's formula. Only one conformer counts, so entropies and free energies of floppy molecules are rough. All the methods share these terms, and the spin–orbit shift.", "charges_and_bond_orders": "Intrinsic charges and spin populations come from the DFT code's own form of intrinsic atomic orbitals, and bond orders are Wiberg–Mayer indices in similar orbitals.", "spin_orbit_coupling": "Its shift is that of self-consistent two-component PBE0, in a triple-zeta basis with spin–orbit core potentials on heavy atoms. A light degenerate radical has its first-order lowering instead, and a free F, Cl or Br atom has its hydride's shift plus that lowering (an atom's from the DFT code's built-in PBE atom)."}, "check_against_measurements": "On 36 measured main-group bond enthalpies (nearly all to H, halogens or alkyls, and none of them to Ga or In), ωB97M-V is off by a mean of 10 kJ/mol (3.1%), and passes the marks that were set beforehand. Its changes between like molecules are 18% off, and 40 of the 40 clear ones have the right sign. The other methods' mean errors are PBE0-D3(BJ) 4.7% on 39, r²SCAN-D4 5.4% on 39, ωB97M(2) 3.3%, CCSD(T) 3.3% on 38. Cases that the two ωB97M functionals were probably fitted to don't count for those.", "check_of_the_search": "Of 139 random reactions that were searched again, with 2.5 times the effort and other random starts, 0 of 263 species and 2 of 32 saddles came out over 4 kJ/mol lower. The largest fall in a barrier was 41 kJ/mol (13%). The reaction enthalpies moved by a mean of 0.1 kJ/mol (0.04%). That leaves out 1 whose repeat hadn't ended.", "products_less_reactants": {"enthalpy_at_298_K_kJ_per_mol": {"ωB97M-V": 355.3, "PBE0-D3(BJ)": 346.1, "r²SCAN-D4": 343.2, "ωB97M(2)": 357.2, "CCSD(T)": 351.9}, "agreement": "The 5 values agree on its sign. They span 14 kJ/mol, or 4% of ωB97M-V's.", "its_parts_kJ_per_mol": {"ωB97M-V electronic energy": 362.0, "spin–orbit shift": -3.8, "PBE0-D3(BJ) zero-point energy": -5.1, "heating to 298 K": 2.2}, "PBE0-D3(BJ)_entropy_at_298_K_J_per_mol_K": 141, "ωB97M-V_Gibbs_energy_at_1_bar_kJ_per_mol": {"298 K": 313, "500 K": 284, "700 K": 255}, "D3(BJ)_dispersion's_part_of_PBE0's_value_kJ_per_mol": 8.3}, "the_broken_bond_in_PBE0-D3(BJ)": {"ligand": "Cl", "distances_Å": {"Sn–Cl": 2.307}, "bond_order": 0.81, "relaxed_force_constant_N_per_m": 232, "ligand's_intrinsic_charge_e": -0.35, "ligand's_Bader_charge_e": -0.55, "electronic_energy_to_part_the_unrelaxed_fragments_kJ_per_mol": 359, "their_relaxation_afterwards_kJ_per_mol": {"the rest": -8, "the ligand": 0}}, "ceilings_on_the_rate": {"method": "A rough ceiling, as no path was searched: the equilibrium constant, times the rate at which the two products would rejoin if every collision of hard spheres 5 Å across did so, and at most kT/h. A barrier to rejoining, a change of spin or the need to line up makes the real rate lower, perhaps by powers of ten. It's the forward rate alone, in the high-pressure limit, so a small molecule at a reactor's pressure can be far slower, and a surface far faster. The rates aren't checked against measurements, and an error of 10 kJ/mol changes one 8-fold at 300 °C. The methods share their entropies, whose error can be tenfold too, and isn't in the spread.", "200 °C": {"log10_of_the_rate_per_s": {"ωB97M-V": -22.0, "PBE0-D3(BJ)": -21.0, "r²SCAN-D4": -20.6, "ωB97M(2)": -22.2, "CCSD(T)": -21.6}, "spread_across_methods_in_powers_of_ten": 1.5, "in_ωB97M-V": {"set_by": "the products' parting", "ΔH_kJ_per_mol": 355, "log10_of_the_prefactor_of_exp(−ΔH/RT)_per_s": 17.3}}, "300 °C": {"log10_of_the_rate_per_s": {"ωB97M-V": -15.2, "PBE0-D3(BJ)": -14.3, "r²SCAN-D4": -14.0, "ωB97M(2)": -15.3, "CCSD(T)": -14.8}, "spread_across_methods_in_powers_of_ten": 1.3, "in_ωB97M-V": {"set_by": "the products' parting", "ΔH_kJ_per_mol": 355, "log10_of_the_prefactor_of_exp(−ΔH/RT)_per_s": 17.2}}, "400 °C": {"log10_of_the_rate_per_s": {"ωB97M-V": -10.4, "PBE0-D3(BJ)": -9.6, "r²SCAN-D4": -9.4, "ωB97M(2)": -10.5, "CCSD(T)": -10.1}, "spread_across_methods_in_powers_of_ten": 1.1, "in_ωB97M-V": {"set_by": "the products' parting", "ΔH_kJ_per_mol": 355, "log10_of_the_prefactor_of_exp(−ΔH/RT)_per_s": 17.2}}}, "species": [{"species": "SnCl3(OtBu)", "name": "(tert-butoxo)trichlorotin", "formula": "C4H9Cl3OSn", "spin": "singlet", "starts_relaxed": {"by the learned potential": 24, "by DFT, until clearly higher": 3}, "in_PBE0-D3(BJ)": {"bonds_to_the_centre": [{"ligand": "Cl", "count": 2, "distances_Å": {"Sn–Cl": 2.302}, "bond_order": 0.83, "relaxed_force_constant_N_per_m": 236, "ligand's_intrinsic_charge_e": -0.35}, {"ligand": "Cl", "count": 1, "distances_Å": {"Sn–Cl": 2.29}, "bond_order": 0.87, "relaxed_force_constant_N_per_m": 249, "ligand's_intrinsic_charge_e": -0.33}, {"ligand": "OtBu", "count": 1, "distances_Å": {"Sn–O": 1.927}, "bond_order": 0.78, "relaxed_force_constant_N_per_m": 351, "ligand's_intrinsic_charge_e": -0.39}], "angles_degrees": {"Cl–Sn–Cl": [108, 109], "Cl–Sn–O": [105, 112, 114]}, "centre's_charge_e": {"intrinsic": 1.43, "Bader": 2.17}, "dipole_moment_D": 2.66, "highest_filled_level_eV": -8.51, "orbital_gap_eV": 5.91, "zero_point_energy_kJ_per_mol": 339.5, "entropy_at_298_K_J_per_mol_K": 486, "strongest_harmonic_infrared_bands_[cm⁻¹,km/mol]": [[388, 76], [399, 68], [966, 152], [1207, 136], [3143, 56]], "atoms_Å": "Sn 0.000 0.000 0.000; Cl 2.037 -0.213 -1.052; Cl -0.454 2.229 0.266; Cl 0.172 -0.988 2.077; C -2.683 -2.491 -0.090; C -1.777 -2.075 -1.238; C -0.524 -2.932 -1.282; C -2.517 -2.146 -2.564; O -1.440 -0.685 -1.082; H -3.559 -1.843 -0.051; H -3.018 -3.521 -0.219; H -2.158 -2.423 0.864; H 0.012 -2.898 -0.327; H -0.777 -3.977 -1.465; H 0.147 -2.597 -2.075; H -2.852 -3.167 -2.759; H -3.389 -1.492 -2.543; H -1.866 -1.829 -3.379"}}, {"species": "SnCl2(OtBu)", "name": "(tert-butoxo)dichlorotin", "formula": "C4H9Cl2OSn", "spin": "doublet", "⟨S²⟩_in_ωB97M-V": 0.756, "starts_relaxed": {"by the learned potential": 32, "by DFT, until clearly higher": 3}, "in_PBE0-D3(BJ)": {"bonds_to_the_centre": [{"ligand": "Cl", "count": 1, "distances_Å": {"Sn–Cl": 2.336}, "bond_order": 0.89, "relaxed_force_constant_N_per_m": 202, "ligand's_intrinsic_charge_e": -0.35}, {"ligand": "Cl", "count": 1, "distances_Å": {"Sn–Cl": 2.36}, "bond_order": 0.83, "relaxed_force_constant_N_per_m": 184, "ligand's_intrinsic_charge_e": -0.38}, {"ligand": "OtBu", "count": 1, "distances_Å": {"Sn–O": 1.961}, "bond_order": 0.83, "relaxed_force_constant_N_per_m": 280, "ligand's_intrinsic_charge_e": -0.37}], "angles_degrees": {"Cl–Sn–Cl": [107], "Cl–Sn–O": [102, 110]}, "centre's_charge_e": {"intrinsic": 1.09, "Bader": 1.64}, "centre's_intrinsic_spin_population": 0.56, "dipole_moment_D": 3.36, "highest_filled_level_eV": -7.18, "orbital_gap_eV": 2.67, "zero_point_energy_kJ_per_mol": 334.4, "entropy_at_298_K_J_per_mol_K": 462, "strongest_harmonic_infrared_bands_[cm⁻¹,km/mol]": [[359, 74], [959, 99], [1205, 133], [1388, 46], [3139, 76]], "atoms_Å": "Sn 0.000 0.000 0.000; Cl -0.221 2.293 0.385; Cl -0.079 -1.072 2.101; C -2.947 -1.572 -2.570; C -2.193 -1.693 -1.255; C -1.102 -2.750 -1.369; C -3.142 -2.023 -0.113; O -1.629 -0.402 -1.016; H -3.450 -2.510 -2.812; H -3.696 -0.783 -2.500; H -2.260 -1.324 -3.381; H -0.566 -2.861 -0.422; H -0.394 -2.484 -2.157; H -1.530 -3.724 -1.613; H -2.601 -2.092 0.832; H -3.900 -1.245 -0.021; H -3.643 -2.976 -0.292"}}, {"species": "Cl", "name": "chlorine atom", "formula": "Cl", "smiles": "[Cl]", "spin": "doublet", "⟨S²⟩_in_ωB97M-V": 0.752}], "run_times": ["search over shapes, conformers and spins, with the learned potential OrbMol-v2, 2 runs (17 to 18 atoms): 62 to 108 s each on 4 vCPUs (AMD EPYC).", "PBE0-D3(BJ) relaxations and vibrations, in the DFT code, 2 runs (17 to 18 atoms): 490 to 1,492 s each on 8 vCPUs (AMD EPYC, Intel Xeon).", "single points in four functionals, with PBE0's charges and bond orders, in the DFT code, 2 runs (17 to 18 atoms): 172 to 174 s each on 8 vCPUs (AMD EPYC).", "PBE0-D3(BJ) relaxations and vibrations, in the DFT code (1 atoms): 5 s on 4 vCPUs (Intel Xeon).", "single points in four functionals, with PBE0's charges and bond orders, in the DFT code (1 atoms): 7 s on 4 vCPUs (Intel Xeon).", "PBE0 single points without and with spin–orbit coupling, in the DFT code, 2 runs (17 to 18 atoms): 23 to 90 s each on 8 vCPUs (AMD EPYC).", "CCSD(T) in a triple-zeta basis, and MP2 in a quadruple-zeta one, in the DFT code (18 atoms): 473 s on 32 vCPUs (AMD EPYC).", "CCSD(T) in a triple-zeta basis, and MP2 in a quadruple-zeta one, in the DFT code (17 atoms): 44 s on one H200.", "PBE0 single points without and with spin–orbit coupling, in the DFT code (2 atoms): 3 s on 4 vCPUs (AMD EPYC).", "CCSD(T) in a triple-zeta basis, and MP2 in a quadruple-zeta one, in the DFT code (1 atoms): 4 s on 4 vCPUs (AMD EPYC).", "PBE0-D3(BJ) single points of the two unrelaxed fragments, in the DFT code (17 atoms): 21 s on 8 vCPUs (AMD EPYC)."]}